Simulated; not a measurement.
{"formula": "BaNiRhCu", "space_group": "R3m", "property": "optical response and colour of a metal", "method": {"name": "r²SCAN", "program": "dft", "known_error": "In our tests on 21 metals, its reflectance near 633 nm missed the measured one by 4 percentage points in the median, but by 19 to 28 in copper, TiN and AuAl₂, and in an earlier test by 38 in VN."}, "notes": ["The spectrum is that of independent particles, without local fields or spin–orbit coupling. The free electrons' damping isn't calculated, but taken as 0.1 eV. The transitions between bands are smeared by 0.1 eV, and their lifetimes, which would smooth peaks and dips, are left out.", "A reflectance is a flat surface's at normal incidence, and the colour is that of its mirror reflection in daylight. They and ε are means over polarisations. The film is free-standing and has that mean ε, and the sunlight is AM1.5G. The sphere is far smaller than the wavelength, and a value for a range is a mean over photon energy.", "r²SCAN puts the filled d bands of Cu too high, so any transitions from them begin too low, in a true metal by some tenths of an eV.", "The lowest plasmon is taken as the first energy at which ε₁ rises through zero with an ε₂ under 2, or under 5 if that zero is sharp. The strongest peak of energy loss can lie far higher."], "values": {"unscreened_plasma_energy_of_free_electrons_eV": 3.0, "least_unscreened_plasma_energy_over_polarisations_eV": 1.61, "polarisation_of_plasmon_and_onset": "across c", "lowest_plasmon_eV": 6.52, "interband_onset_eV": null, "reflectance_percent": {"450 nm": 54, "550 nm": 55, "633 nm": 55, "650 nm": 56}, "permittivity_at_633_nm": {"ε1": -1.2, "ε2": 18}, "interband_ε2": {"0.5 eV": 63, "0.75 eV": 22, "1 eV": 18, "1.25 eV": 20, "1.5 eV": 25, "2 eV": 18, "3 eV": 12, "5 eV": 4.6}, "plasmonic_quality_−ε1/ε2_at_633_nm": 0.06, "colour_CIELAB": {"L*": 79, "a*": 0, "b*": 1, "C*": 1}, "sunlight_absorbed_by_an_opaque_piece_percent": 46, "daylight_through_a_10_nm_film_percent": 27, "width_of_hyperbolic_range_eV": 0.0, "absorption_of_a_small_sphere_in_water_um2_per_um3": {"400 to 700 nm": 14, "700 to 1350 nm": 4.0}, "mean_interband_ε2_from_800_to_2500_nm": 24}, "structure": {"cell": {"a": 4.236, "c": 16.162}, "sites": [["Ba", "3a", 0, 0, 0], ["Ni", "3a", 0, 0, 0.1823], ["Rh", "3a", 0, 0, 0.5062], ["Cu", "3a", 0, 0, 0.8144]], "relaxed_in": "r²SCAN", "starting_structure": "a calculated one from the Alexandria database"}, "ground_state": {"method": "r²SCAN", "program": "dft", "energy_above_hull_meV_per_atom": 13, "magnetic_order": "none"}, "notes_on_the_results": {"notes": ["The free electrons' plasma energy is 3.00 eV (3.5 across c and 1.6 along c). The plasmon is given for light polarised across c, where the crystal conducts best. That polarisation's ε₁ first rises through zero at 0.29 eV, but with an ε₂ of 118 that is too damped to count as a plasmon. The lowest zero that is sharp, or has little loss, is the plasmon at 6.52 eV. By axis, the lowest plasmons are: 6.52 eV (a zero at 0.29 eV is too damped) across c and none under 8 eV (a zero at 0.38 eV is too damped) along c.", "Up to 8 eV, the mean ε₂ of the transitions between bands has local peaks of 85 at 0.4 eV and 27 at 1.6 eV. For light polarised across c, the ε₂ of the transitions between bands is already over 1 at 0.3 eV, the lowest energy that is looked at, so no onset is given. A clear window, in which it stays under 1 just above the plasmon, is looked for only where the plasmon lies under 5 eV.", "At 633 nm, by axis, ε is −8.1 + 23i across c and 13 + 10i along c. Depending on the polarisation, it reflects 63% across c and 39% along c, a contrast of 24 points.", "The absorption of a small sphere of it in water has no strong, clear peak between 0.5 and 5 eV, but rises to 129 μm² per μm³ by 5 eV. The sphere's plasmon needs ε₁ near −3.5 and a small ε₂.", "From 1.63 eV to 3.60 eV, ε₁ is negative for one polarisation and positive for another, and that is the widest of several such stretches. But to count as hyperbolic it has to be larger in size than ε₂ in both, and no such range is 0.05 eV wide. Within that stretch it comes nearest at 2.84 eV, where ε is −7.0 + 11i across c and 8.3 + 13i along c."]}, "run_times": {"this_property": ["r²SCAN single point with independent-particle optics (4 atoms, 700 k-points, 175-point k-mesh for the optics, 73 bands, k·p interpolation between the k-points): 48 s on 4 vCPUs (AMD EPYC)."]}}